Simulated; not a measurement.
{"fragment": "SiH2I", "formula": "SiH2I", "covered_by": "CO*, 4 in the cell, or 3.6 a nm²", "face": "CoSi₂(111)", "about": "Part of a network of reactions for the thermal atomic layer deposition of CoSi2 on itself. The slab was cut from the crystal at rev-vdW-DF2's lattice (a = 5.349 Å), and is 10.7 Å thick, with its lowest 50% of atoms held and Si outermost. In rev-vdW-DF2 it had the lowest surface energy of 18 endings of 9 low-index faces that aren't polar, each in its smallest cell, at chemical potentials midway between those of the film's equilibria with its two neighbouring solids. In rev-vdW-DF2's tests of this slab with Cl, CO and an adatom, a finer k-mesh than the energies' moved an energy of adsorption by up to 0.02 eV (1.6%), a wider cell (where the site was the same) by 0.01 eV (1.2%), and more held layers by 0.09 eV (7.5%), where the percentages are of those energies' mean size.", "method": "Plane-wave PAW DFT in our DFT code. rev-vdW-DF2 made the structures and vibrations, from starts that learned potentials proposed, and r²SCAN+rVV10, optB88-vdW and RPBE are single points on those structures. optB88-vdW is close kin to rev-vdW-DF2, so their agreement shows little. RPBE has no dispersion, so it binds large fragments too weakly, to the slab and to each other. A star marks what is adsorbed. Energies are electronic, with no zero-point energy unless they say so. PET-MAD ran with D3 dispersion. The slab is Co36Si72, with its lowest 54 atoms held, in a cell of 1.12 nm² by 27.5 Å, with a dipole correction. Its k-mesh is 2×2 shifted for structures and 3×3 shifted for energies, which are extrapolated from a Gaussian smearing of 0.2 eV. Each energy had a search for lower electronic states. rev-vdW-DF2's also tested for a magnet, and the other methods have spin only where it found one. In a bond or a structure the slab's atoms are marked (s) and the layer's (l), and z is from the slab's highest atom under the layer alone. Atoms count as bonded within 1.22 times the sum of their covalent radii plus 0.1 Å, and hollows of different stacking aren't told apart. Wavenumbers are with the slab held still, so by the reduced mass the stretch of a bond to one of its atoms is too low, by up to about half where that atom is much the lighter. The layer is held still too, so the stretch of a heavy atom's bond to one of its light atoms can be several times too low. The layer's copies are spectators, and whatever the equation names is added to them. Every structure has that same count, which stay whole on the slab but are arranged anew, and its energy is taken against the layer alone, as its own search arranged it, which needn't be the lowest way. What is added can squeeze the spectators into the rest of a small cell, which can cost more than on a wide face at this coverage. Only a metal atom that is added, bare or in a complex, may bond to spectators, and not if one of its ligands is their like. Any other bond to one counts as another species, and so as another step. Whether such a layer would form, or last at a process's temperature, isn't tested here.", "the_layer_alone_in_rev-vdW-DF2": {"copies_by_their_bonds": {"C to 1 Co": 4}}, "known_errors": ["Against 9 binding energies of H, O and small molecules on Ru, Rh and Ir, derived from measurements, the mean absolute error was 0.33 eV (29% of the mean size) in rev-vdW-DF2, 0.49 (43%) in r²SCAN+rVV10, 0.33 (29%) in optB88-vdW and 0.29 (25%) in RPBE. In rev-vdW-DF2, all of them were too strong. RPBE's error is mostly that of NH₃ and two alkanes, which it binds too weakly or not at all. In rev-vdW-DF2, 7 differences between them of over 0.2 eV (0.61 on average) were 25% off, and 100% had the right sign. So rev-vdW-DF2 missed our pass mark (0.2 eV and 25%, with differences under 50% off and 85% right in sign). Trends between faces are barely tested. No measured case had a halogen, a precursor or a large ligand, or was on Mo or a compound.", "That check is of clean faces. Among spectators only two values were checked, water's binding among O on Ru and CO's barrier to burning among O on Rh (with 0.44 of a layer, against the measured 0.5), and the mean absolute error was 0.18 eV (20% of the mean size) in rev-vdW-DF2, 0.33 (37%) in r²SCAN+rVV10, 0.18 (21%) in optB88-vdW and 0.27 (30%) in RPBE. These are too few for a pass.", "A lower arrangement may exist. A fragment that is no step's reactant has seldom had such a start.", "Of 161 random states and tops on covered faces, a search twice as long from another seed found one lower by over 0.1 eV for 29 (18%), by 1.12 eV at most, and only a higher one for 25. It found one for 1 of the 2 that had none.", "In 14 random cases with no spin in the narrower cells, VASP's r²SCAN+rVV10 gave the saddles' heights over their two ends within 0.008 eV of this program's on average (1.0% of their mean size), and 0.04 eV at worst."], "search": "The learned potential PET-MAD relaxed 65 starts, and then 32 changes to the lowest. Some were set aside, as it broke up (4 starts); it bonded to a spectator (1 start). Another learned potential relaxed the lowest again. DFT relaxed 5 of the proposed structures.", "reaction": "SiH4(g) + HI(g) → SiH2I* + 1.5 H2(g)", "its_energy_eV": {"covered": {"rev-vdW-DF2": -1.47, "r²SCAN+rVV10": -1.64, "optB88-vdW": -1.45, "RPBE": -0.57, "range": "1.07 eV, 83% of their mean size (0.19 eV without RPBE)", "signs": "agree"}, "clean": {"rev-vdW-DF2": -1.8, "r²SCAN+rVV10": -1.96, "optB88-vdW": -1.77, "RPBE": -1.09}}, "rise_from_the_clean_face_eV": {"rev-vdW-DF2": 0.33, "r²SCAN+rVV10": 0.31, "optB88-vdW": 0.32, "RPBE": 0.51, "range": "0.20 eV, 54% of their mean size (0.02 eV without RPBE)", "signs": "agree"}, "in_rev-vdW-DF2": {"bonded": "Si to 1 Co and 2 Si; I to 1 Si", "bonded_on_the_clean_face": "Si to 1 Co and 1 Si", "bonds_to_the_slab_Å": {"Si1–Co(s)": [2.28], "Si1–Si(s)": [2.7, 2.85], "I4–Si(s)": [2.99]}, "own_bonds_Å": {"Si1–H2": 1.5, "Si1–H3": 1.5, "Si1–I4": 2.61}, "bader_charge_e": 0.06, "bader_charges_e": {"Si1": 1.69, "H2": -0.62, "H3": -0.63, "I4": -0.38}, "work_function_eV": {"the_layer_alone": 5.38, "with_it": 5.23}, "wavenumbers_cm-1": "38 49 65 105 240 289 446 641 691 891 2081 2113", "to_the_nearest_spectators_Å": ["I4–C(l) 3.67", "I4–O(l) 3.69", "I4–O(l) 4.58"], "structure_Å": "Si1 0.00 0.00 1.80; H2 1.02 0.96 2.33; H3 -1.24 0.17 2.62; I4 1.07 -2.08 2.94; Co(s) -0.11 -0.29 -0.46; Si(s) -0.14 1.96 -0.05; Si(s) 1.72 -1.50 0.08; C(l) 3.86 -0.18 1.48; O(l) -2.27 -3.60 2.63; O(l) 5.40 -3.55 2.62"}, "run_times": ["a search for a fragment's layers with the learned potential PET-MAD (144 atoms): 5,457 s on 16 vCPUs (AMD EPYC).", "anneals by molecular dynamics, and relaxations with a learned potential, and not DFT (116 atoms): 148 s on one shared H100.", "relaxations with a learned potential, and not DFT, 2 runs (116 to 120 atoms): 1 s each on one shared H100.", "rev-vdW-DF2 relaxation of a slab in our DFT code, 9 runs (116 to 120 atoms): 71 to 367 s each on 16 vCPUs (AMD EPYC, Intel Xeon).", "rev-vdW-DF2 single point on a slab in our DFT code, with a search for lower electronic states, 4 runs (116 to 120 atoms): 50 to 418 s each on 16 vCPUs (AMD EPYC, Intel Xeon).", "a search for a fragment's poses with the learned potential PET-MAD (112 atoms): 257 s on 16 vCPUs (AMD EPYC).", "a search for a fragment's poses among spectators with the learned potential PET-MAD (120 atoms): 483 s on 16 vCPUs (AMD EPYC).", "r²SCAN+rVV10 single point on a slab in our DFT code, with a search for lower electronic states, 2 runs (116 to 120 atoms): 195 to 226 s each on 16 vCPUs (AMD EPYC).", "optB88-vdW single point on a slab in our DFT code, with a search for lower electronic states, 2 runs (116 to 120 atoms): 78 to 170 s each on 16 vCPUs (AMD EPYC, Intel Xeon).", "RPBE single point on a slab in our DFT code, with a search for lower electronic states, 2 runs (116 to 120 atoms): 49 to 77 s each on 16 vCPUs (AMD EPYC, Intel Xeon).", "rev-vdW-DF2 force constants of an adsorbate by finite differences in our DFT code (120 atoms): 392 s on 16 vCPUs (AMD EPYC)."]}